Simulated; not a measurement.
{"formula": "RhPt2Al3", "space_group": "P4/mmm", "property": "plasma frequency and Fermi velocity", "method": {"name": "r²SCAN", "program": "The DFT code and BoltzTraP2 26.3.1", "known_error": "In our tests on 28 metals, its plasma frequencies missed the measured ones by 13% in the median and were mostly too high, most of all in the magnets Fe and FeSn, at 1.7 and 2.6 times the measured."}, "notes": ["BoltzTraP2 interpolated the bands from 1445 irreducible k-points. The sums over the Fermi surface are at 300 K, without spin–orbit coupling. The plasma frequency is Drude's, unscreened. All electrons are taken to have one mean free path λ, which isn't calculated. Correlations that make electrons heavier are left out."], "structure": {"cell": {"a": 2.94, "c": 9.731}, "sites": [["Rh", "1a", 0, 0, 0], ["Pt", "2g", 0, 0, 0.3276], ["Al", "1d", 0.5, 0.5, 0.5], ["Al", "2h", 0.5, 0.5, 0.1577]], "relaxed_in": "r²SCAN", "starting_structure": "a calculated one from the Alexandria database"}, "values": {"plasma_frequency_eV": 6.1, "rms_fermi_velocity_1e5_m_per_s": 7.9, "resistivity_times_mean_free_path_1e-16_ohm_m2": 11.4, "lowest_plasma_frequency_eV": 5.72, "highest_plasma_frequency_eV": 6.8, "resistivity_times_mean_free_path_along_best_axis_1e-16_ohm_m2": 11.3, "resistivity_times_mean_free_path_along_worst_axis_1e-16_ohm_m2": 11.5}, "ground_state": {"method": "r²SCAN", "program": "dft", "energy_above_hull_meV_per_atom": 96, "magnetic_order": "none"}, "notes_on_the_results": {"notes": ["The plasma frequency is 5.72 eV in the ab plane and 6.80 along c, with a root mean square of 6.10. On their own k-mesh, these sums have 0.32 states per eV and atom at the Fermi level.", "The resistivity times λ is 11.5 × 10⁻¹⁶ Ω m² in the ab plane and 11.3 along c, with a harmonic mean of 11.4."]}, "run_times": {"this_property": ["r²SCAN single point with band energies, 5 runs (6 atoms, 512 k-points): from 10 s (bands at 234 k-points) to 18 s (bands at 320 k-points) on 4 vCPUs (AMD EPYC), summing to 66 s.", "r²SCAN single point with band energies, 2 runs (6 atoms, 512 k-points): 7 s (bands at 576 k-points) and 10 s (bands at 1,445 k-points) on 16 vCPUs (AMD EPYC).", "BoltzTraP2, band interpolation and Boltzmann transport, 4 runs (6 atoms, 5 bands): from 12 s (576 irreducible k-points) to 22 s (1,445 irreducible k-points) on 4 vCPUs (AMD EPYC), summing to 64 s.", "Together these used 13 vCPU-minutes."]}}